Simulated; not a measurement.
{"material": "amorphous C₅₃H₄₇ at 1.715 g/cm³", "nominal_atomic_percent": {"C": 53.0, "H": 47.0}, "how_its_cells_were_made": "Learned potentials (NEPs) cooled 6 melts of about 149 atoms (starting temperature 4000 K) at 8.8 to 35 K/ps, at the stated density. Of several coolings of each, the amorphous one of lowest energy was annealed by the learned potential PET-MAD. The amorphous ones were 6 from NEP89. VASP, in r²SCAN+rVV10 without spin, then relaxed each glass's atoms at 0 K. Springs hindered gas molecules from forming while it was hot. The density is an input. So fast a quench leaves far more dangling bonds than a real film has, and the composition may really crystallise or unmix.", "remarks": ["Some of these results are doubtful; see the notes after them."], "cell": "Number 3 of 6. One cell's values scatter about the glass's.", "atoms_in_the_cell": {"C": 79, "H": 70}, "structure": {"method": "A learned potential's quench, last relaxed in r²SCAN+rVV10 by our DFT code.", "cubic_cell_side_angstrom": 9.957, "positions_angstrom": {"C": [[1.31, 3.35, 5.86], [4.82, 3.19, 5.83], [7.32, 2.74, 6.43], [7.93, 4.76, 4.21], [4.82, 5.72, 0.9], [8.27, 9.53, 4.28], [2.24, 8.14, 5.88], [1.85, 4.46, 3.0], [0.24, 8.9, 0.29], [3.93, 6.37, 3.02], [2.96, 4.4, 2.0], [7.16, 8.57, 4.0], [9.65, 8.04, 2.91], [8.33, 1.9, 5.55], [6.22, 0.6, 4.73], [1.78, 9.54, 6.25], [2.25, 0.85, 5.51], [4.77, 9.41, 9.39], [3.88, 5.52, 1.9], [1.31, 0.01, 7.44], [9.73, 1.84, 9.6], [2.11, 7.3, 0.06], [8.32, 4.25, 2.85], [4.59, 3.0, 0.8], [8.31, 6.51, 5.97], [5.97, 0.03, 2.25], [1.3, 1.46, 7.55], [9.32, 7.43, 6.58], [4.49, 9.14, 7.93], [8.51, 7.33, 2.34], [7.32, 6.17, 0.51], [8.87, 1.91, 1.99], [0.08, 2.15, 1.12], [6.1, 6.29, 1.23], [0.55, 6.58, 6.96], [4.56, 5.13, 9.56], [6.61, 4.29, 4.59], [2.08, 1.13, 4.02], [2.66, 5.54, 6.56], [1.76, 2.0, 6.37], [1.02, 7.75, 2.28], [8.68, 5.72, 4.88], [3.85, 0.6, 9.92], [1.83, 6.8, 6.58], [6.21, 9.89, 9.67], [2.14, 4.57, 5.55], [2.39, 4.99, 4.29], [5.98, 9.46, 3.7], [7.37, 5.7, 9.03], [8.13, 2.79, 2.67], [3.78, 5.13, 7.3], [6.06, 1.42, 9.7], [5.83, 2.05, 8.34], [9.82, 6.46, 0.46], [4.66, 3.75, 9.5], [4.92, 3.18, 8.26], [4.46, 3.84, 7.12], [6.79, 1.8, 7.45], [7.86, 4.3, 8.75], [7.05, 6.63, 8.14], [8.22, 3.72, 7.34], [6.13, 7.03, 2.44], [4.86, 1.55, 0.65], [6.71, 9.43, 1.06], [9.54, 9.07, 3.81], [8.51, 6.65, 1.11], [7.73, 0.7, 4.86], [5.11, 1.01, 2.01], [3.29, 3.22, 1.47], [6.99, 6.42, 6.67], [6.29, 3.44, 5.57], [0.88, 2.27, 8.69], [3.32, 6.06, 4.16], [4.16, 5.84, 8.46], [4.77, 8.59, 3.93], [4.79, 7.55, 2.85], [0.82, 7.59, 0.78], [1.5, 3.45, 8.89], [7.28, 7.54, 2.96]], "H": [[4.64, 2.13, 5.94], [8.82, 4.26, 9.28], [6.77, 7.6, 8.53], [9.71, 6.39, 9.33], [0.77, 3.14, 4.93], [6.95, 8.09, 4.96], [6.91, 9.53, 8.9], [8.88, 7.96, 7.43], [8.54, 0.89, 2.07], [9.51, 9.32, 1.02], [2.72, 1.98, 3.77], [4.4, 8.05, 1.94], [5.37, 3.4, 1.49], [7.23, 3.61, 9.31], [4.86, 8.16, 4.93], [1.04, 9.62, 0.16], [3.97, 6.9, 8.53], [6.67, 8.36, 1.01], [0.31, 5.51, 0.78], [1.05, 1.41, 3.77], [2.39, 6.27, 0.19], [2.92, 7.93, 0.44], [6.5, 5.48, 6.45], [4.61, 8.49, 9.95], [2.32, 3.75, 8.27], [9.49, 0.8, 9.45], [3.34, 0.79, 5.67], [2.64, 2.36, 1.6], [1.22, 4.13, 9.68], [1.06, 9.29, 8.23], [1.07, 5.15, 2.67], [4.25, 3.56, 4.98], [0.57, 3.68, 6.57], [5.78, 1.54, 4.45], [5.77, 0.3, 5.69], [1.47, 6.86, 2.71], [0.42, 3.18, 1.2], [8.6, 4.5, 6.7], [9.66, 8.18, 5.88], [3.34, 1.09, 9.09], [6.93, 1.89, 0.22], [7.6, 4.73, 2.17], [3.63, 6.58, 5.04], [8.79, 2.57, 4.82], [0.48, 9.58, 4.09], [4.52, 1.45, 2.81], [1.98, 7.48, 8.95], [9.14, 1.56, 6.2], [0.32, 5.63, 7.43], [1.72, 8.56, 2.47], [1.38, 3.49, 3.1], [6.3, 7.18, 6.26], [8.81, 2.36, 9.34], [7.26, 2.39, 3.17], [4.5, 0.12, 7.37], [9.08, 3.08, 7.55], [2.02, 7.98, 4.82], [3.09, 0.24, 0.66], [7.5, 1.01, 7.7], [0.91, 1.51, 1.43], [3.5, 8.72, 7.84], [9.3, 4.59, 2.55], [9.66, 8.76, 9.31], [9.67, 5.91, 4.48], [2.37, 0.3, 3.38], [5.8, 4.61, 3.92], [5.21, 8.46, 7.49], [3.32, 8.18, 5.93], [7.77, 9.65, 1.14], [3.84, 9.15, 3.88]]}}, "density": {"method": "It's an input.", "g_per_cm3": 1.72}, "pressure": {"method": "The static pressure at that density, in r²SCAN+rVV10 by our DFT code.", "known_error": "It was within 1.5 GPa of VASP's in 19 films. It depends on the quench, and isn't a prediction of a deposited film's stress.", "gpa": 6.3}, "thermal_conductivity": {"method": "Calculated by the harmonic theory of Allen and Feldman, in r²SCAN+rVV10 without spin, by our plane-wave PAW DFT code. That relaxed the cell's atoms again at its volume, to 0.003 eV/Å, and found its force constants by perturbation theory, at 500 eV and the k-point (¼, ¼, ¼). They were interpolated to 4×4×4 wavevectors. The long-ranged forces of the Born charges are left out in this cell, where the filled and empty levels at that k-point, which may be a defect's, lie within 0.5 eV, and the levels there are smeared by 0.05 eV. A mode's diffusivity sums its couplings to the others by the heat flux, and we gave that sum's delta function a Gaussian's standard deviation of 2.5 meV, which is four spacings of the lower half of the modes. The modes have Bose–Einstein statistics, and the structure is frozen at every temperature. Anharmonicity, the long free paths of sound waves, any electrons' heat and a film's interfaces are left out.", "known_error": "It failed its check, and can read far too low. For 17 films of silicon nitride, silicon and carbon at room temperature, it gave a median 0.7 of the measured value, and 0.4 to 1.0 for eight in ten. It told them apart no better than one constant does. Hydrogenated silicon came out at a third of the measured value, and a bulk diamond-like carbon at under a tenth. Three carbon films read 0.8 to 1.5 at room temperature, and 0.4 to 0.9 at 100 K.", "at_300_k_w_per_m_k": 0.823, "along_x_y_and_z_at_300_k_w_per_m_k": [0.591, 0.931, 0.946], "by_temperature_w_per_m_k": {"100 K": 0.33, "150 K": 0.496, "200 K": 0.63, "250 K": 0.736, "300 K": 0.823, "400 K": 0.952, "500 K": 1.04, "600 K": 1.1}}, "notes_on_the_results": {"remarks": ["The cells together hold free molecules, which a real film might lose: 1 C2H6."]}, "run_times": ["r²SCAN+rVV10 relaxation, perturbation theory and Allen–Feldman sums in our DFT code (149 atoms): 673 s on 16 vCPUs (AMD EPYC)."]}